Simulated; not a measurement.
{"formula": "Th3SnN3", "space_group": "C2/m", "property": "plasma frequency and Fermi velocity", "method": {"name": "r²SCAN", "program": "The DFT code and BoltzTraP2 26.3.1", "known_error": "In our tests on 28 metals, its plasma frequencies missed the measured ones by 13% in the median and were mostly too high, most of all in the magnets Fe and FeSn, at 1.7 and 2.6 times the measured."}, "notes": ["BoltzTraP2 interpolated the bands from 11306 irreducible k-points. The sums over the Fermi surface are at 300 K, without spin–orbit coupling. The plasma frequency is Drude's, unscreened. All electrons are taken to have one mean free path λ, which isn't calculated. Correlations that make electrons heavier are left out.", "These are the figures of the magnetic order that is given, and can change much with that order."], "caution": "Some of these results are doubtful; see the notes after them.", "structure": {"cell": {"a": 14.356, "b": 3.989, "c": 12.483, "beta": 120.59}, "sites": [["Th", "4i", 0.1254, 0, 0.436], ["Th", "4i", 0.1268, 0, 0.899], ["Th", "4i", 0.3479, 0, 0.7982], ["Sn", "4i", 0.389, 0, 0.3353], ["N", "4i", 0.0634, 0, 0.1983], ["N", "4i", 0.3073, 0, 0.5942], ["N", "4i", 0.33, 0, 0.9842]], "relaxed_in": "r²SCAN", "starting_structure": "a calculated one from the Alexandria database"}, "values": {"plasma_frequency_eV": 2.3, "rms_fermi_velocity_1e5_m_per_s": 5.85, "resistivity_times_mean_free_path_1e-16_ohm_m2": 68.3, "lowest_plasma_frequency_eV": 0.25, "highest_plasma_frequency_eV": 3.95, "resistivity_times_mean_free_path_along_best_axis_1e-16_ohm_m2": 24.4, "resistivity_times_mean_free_path_along_worst_axis_1e-16_ohm_m2": null}, "ground_state": {"method": "r²SCAN", "program": "dft", "energy_above_hull_meV_per_atom": 0, "magnetic_order": "antiferromagnetic"}, "notes_on_the_results": {"notes": ["The plasma frequency is 3.95 eV along b, 0.52 at 7° from the normal to the ab plane and 0.25 at 7° from a, with a root mean square of 2.30. On their own k-mesh, these sums have 0.13 states per eV and atom at the Fermi level.", "The resistivity times λ is 24.4 × 10⁻¹⁶ Ω m² along b, 372 at 5° from the normal to the ab plane and 3500 at 5° from a, with a harmonic mean of 68.3. A product of over 999 isn't given as a value, since it is only rough, and the k-mesh's noise can make it far too low.", "Its free electrons move almost only along one direction. Such a metal often opens a gap by a Peierls distortion, which needs a larger cell or less symmetry than the relaxation allows.", "The remaining notes are on the crystal's structure and ground state.", "Each spin is spread over several atoms or lies between them. The spin density's absolute value adds up to 0.41 μB per formula unit, and the moments within atomic spheres, without their signs, to 0.14. The state that counts as parallel spins has a net moment of 0.32 μB per formula unit. DFT often gives a metal weak moments that the real one lacks, so this one's may not be real.", "Another opposed order of its spins, which wasn't relaxed, may lie as low, and would have somewhat different moments and bands."]}, "run_times": {"this_property": ["r²SCAN single point with band energies, 49 runs (28 atoms, 160 k-points, spin-polarised): from 4.3 min (bands at 320 k-points) to 18 min (bands at 435 k-points) on 16 vCPUs (Intel Xeon), summing to 7.8 h.", "BoltzTraP2, band interpolation and Boltzmann transport, 4 runs (28 atoms, 8 bands): from 3 s (71 irreducible k-points) to 11 s (1,444 irreducible k-points) on 16 vCPUs (AMD EPYC), summing to 20 s.", "BoltzTraP2, band interpolation and Boltzmann transport, 2 runs (28 atoms, 8 bands): 34 s (4,026 irreducible k-points) and 5.3 min (11,306 irreducible k-points) on 32 vCPUs (AMD EPYC).", "Together these used 128 vCPU-hours."]}}